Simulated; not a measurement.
{"formula": "Ca4NF5", "space_group": "Immm", "property": "dielectric response", "method": {"name": "r²SCAN perturbation theory, at 0 K", "program": "dft", "known_error": "In our tests against measurements, in r²SCAN, electronic permittivities of main-group and closed-shell compounds were typically 4% too high (65 crystals), and static ones under 20 were 4% off (85, mostly measured at room temperature)."}, "notes": ["The indices and the reflectance, at normal incidence, hold well below the gap and above the vibrations, and the polarisability is by Clausius and Mossotti's relation. A single permittivity is a mean over directions, and the single index and the reflectance follow from the mean electronic permittivity. The principal indices are listed lowest first, and the birefringence is their spread.", "Tensors have x along a and y in the plane of a and b, and a Born tensor is that of the atom at its site's listed position, with a row for each direction of the field. An element's sites are numbered in the structure's order.", "The listed frequencies are harmonic, at Γ and transverse, with each degenerate set given once. Stability away from Γ wasn't calculated.", "The remaining notes are on the crystal's structure and ground state.", "The gap of a halide in r²SCAN is typically 25 to 35% too narrow, by our tests."], "values": {"static_permittivity": 9.56, "electronic_permittivity": 2.78, "ionic_permittivity": 6.78, "refractive_index": 1.67, "principal_refractive_indices": [1.62, 1.66, 1.724], "birefringence": 0.104, "reflectance_below_the_gap": 0.063, "electronic_polarisability_Å3_per_formula_unit": 13.3, "static_permittivity_tensor": [[9.89, 0, 0], [0, 7.51, 0], [0, 0, 11.3]], "electronic_permittivity_tensor": [[2.97, 0, 0], [0, 2.62, 0], [0, 0, 2.76]], "born_charges_e": [{"site": "Ca1", "mean": 2.15, "tensor": [[2.6, 0, 0], [0, 2.13, 0], [0, 0, 1.72]]}, {"site": "Ca2", "mean": 2.27, "tensor": [[2.19, 0, 0], [0, 2.02, 0], [0, 0, 2.58]]}, {"site": "N", "mean": -2.54, "tensor": [[-3.27, 0, 0], [0, -2.01, 0], [0, 0, -2.34]]}, {"site": "F1", "mean": -1.38, "tensor": [[-1.63, 0, 0], [0, -1.83, 0], [0, 0, -0.68]]}, {"site": "F2", "mean": -1.23, "tensor": [[-1.17, 0, 0], [0, -1.12, 0.26], [0, 0.38, -1.4]]}], "infrared_active_frequencies_cm-1": [126, 132, 154, 196, 233, 260, 269, 270, 271, 297, 325, 386, 423, 501], "permittivity_that_each_adds": [0.21, 0.11, 0.08, 2.06, 0.98, 0.66, 0.61, 0.27, 0.48, 0.23, 0.26, 0.64, 0.09, 0.11], "other_optical_frequencies_cm-1": [103, 162, 174, 195, 208, 219, 237, 293, 301, 305, 355, 384, 390], "highest_polar_longitudinal_frequency_cm-1": 558}, "structure": {"cell": {"a": 3.558, "b": 6.419, "c": 13.061}, "sites": [["Ca", "4g", 0, 0.254, 0], ["Ca", "4i", 0, 0, 0.3105], ["N", "2c", 0.5, 0.5, 0], ["F", "2b", 0, 0.5, 0.5], ["F", "8l", 0, 0.2644, 0.175]], "relaxed_in": "r²SCAN", "starting_structure": "a calculated one from the Alexandria database"}, "ground_state": {"method": "r²SCAN", "program": "dft", "energy_above_hull_meV_per_atom": 39, "magnetic_order": "none"}, "notes_on_the_results": {"notes": ["Of the 6.78 that the ions add to the mean permittivity, 2.06 comes from the vibration at 196 cm⁻¹ (kinetic energy 43% Ca, 35% F and 22% N), 0.98 from that at 233 cm⁻¹ (77% F and 23% Ca) and 0.66 from that at 260 cm⁻¹ (56% F and 43% Ca). The lowest vibration that adds 0.1 or more is at 126 cm⁻¹ (90% F), and adds 0.21. The polar vibrations' mean frequency, weighted by what each adds and taken over inverse squares, is 226 cm⁻¹.", "The lowest optical vibration's kinetic energy is 65% F and 35% Ca, and the highest one's 85% N and 11% F.", "The structure's symmetry forbids piezoelectricity."]}, "run_times": {"this_property": ["r²SCAN DFPT Γ-point phonons, permittivity and Born charges with their ground state (10 atoms, 120 k-points, further k-points of its own for the field's response): 12 s on 16 vCPUs (AMD EPYC)."]}}